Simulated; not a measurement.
{"formula": "CaNiGeSi2", "space_group": "I4mm", "property": "orbital make-up of the electronic states", "method": {"name": "r²SCAN, with Löwdin's projections of the states", "program": "our DFT code", "known_error": "In our tests on 61 crystals, our DFT code and VASP agreed within 0.05 eV on a centre and 1 point on a share nine times in ten, but another choice of orbitals often changes a share by 10 to 60% of itself, and typically moves a centre by 0.1 eV, or by 0.3 for an early metal's d and 0.7 for a metal's p."}, "notes": ["Our DFT code projects the states on free atoms' orbitals, made orthogonal by Löwdin's method, and our own script averages over energy, so counts and shares are approximate.", "A shell's centre is the mean energy of the middle 80% of its filled states, over all its element's atoms, and its marks are the means around their 10% and 90% points. Its count includes its share of the bonds, so a formally empty shell has one too.", "Energies are from the Fermi level, and states are counted down to −12 eV, or −17 for Ge 4s, Ge 4p and Si 3p. A shell may have gaps between its marks, so its centre is a mean and needn't be a level. Weight in a distant band can pull a mark far out, and the centre too.", "Densities of states are of both spins, and are converged to about 5%, except beside narrow peaks and in dips. Those at the Fermi level are averaged over about 0.1 eV, so beside a steep edge they take in its tail.", "The rest of the states lies in shells that aren't named, such as most elements' outer s, or in no orbital, as between the atoms. Most metals' empty p shells aren't projected on, so their neighbours' counts and shares take in part of that weight.", "The empty d shell of Ca is projected on for the shares, and not for the counts.", "The d shell of Ca is wide enough to take in part of the neighbours' states, so its weight at the Fermi level can be too high."], "values": {"filled_shells": {"Ni 3d": {"electrons_per_atom": 8.9, "centre_eV": -2.83, "lower_mark_eV": -4.3, "upper_mark_eV": -1.5}, "Ge 4s": {"electrons_per_atom": 1.5, "centre_eV": -8.9, "lower_mark_eV": -12.0, "upper_mark_eV": -3.8}, "Ge 4p": {"electrons_per_atom": 3.2, "centre_eV": -3.7, "lower_mark_eV": -8.4, "upper_mark_eV": -0.9}, "Si 3p": {"electrons_per_atom": 2.9, "centre_eV": -4.12, "lower_mark_eV": -9.1, "upper_mark_eV": -1.1}}, "states_at_the_fermi_level_per_eV_per_atom": 0.27, "mean_states_per_eV_per_atom_in_ranges_from_the_fermi_level": {"−1.5 to 0 eV": 0.38, "−0.3 to 0 eV": 0.28, "0 to 0.3 eV": 0.26, "0 to 1.5 eV": 0.29}, "shares_at_the_fermi_level_percent": {"Si 3p": 30, "Ge 4p": 22, "Ni 3d": 19, "Ca 3d": 9, "Ge 4s": 1, "the rest": 19}, "states_at_the_fermi_level_per_eV_per_atom_of_its_element": {"Ca 3d": 0.12, "Ni 3d": 0.26, "Ge 4s": 0.017, "Ge 4p": 0.3, "Si 3p": 0.2}}, "structure": {"cell": {"a": 4.105, "c": 9.839}, "sites": [["Ca", "2a", 0, 0, 0], ["Ni", "2a", 0, 0, 0.3481], ["Ge", "2a", 0, 0, 0.586], ["Si", "4b", 0, 0.5, 0.2484]], "relaxed_in": "r²SCAN", "starting_structure": "a calculated one from the Open Quantum Materials Database"}, "ground_state": {"method": "r²SCAN", "program": "our DFT code", "energy_above_hull_meV_per_atom": 66, "magnetic_order": "none"}, "notes_on_the_results": {"notes": ["Within 1.5 eV of the Fermi level the density of states, per eV and atom and averaged over about 0.1 eV, is highest (0.59) at the lower end of that range. Within 1.5 eV of the Fermi level it is lowest (0.19) at +0.85 eV."]}, "run_times": {"this_property": ["Our DFT code, r²SCAN single point with density of states, 2 runs (5 atoms, 9×9×9 k-mesh, 17×17×17 k-mesh for the density of states): 34 to 35 s each on 4 vCPUs (AMD EPYC).", "Of these, the runs added for the analysis of the shells (methods run: r²SCAN) used 2.3 vCPU-minutes.", "Of these, the runs added for the analysis of the Fermi level (methods run: r²SCAN) used 2.3 vCPU-minutes.", "A calculation may also rest on runs that weren't added for it."]}}